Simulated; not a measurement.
{"reaction": "Hf(MeCp)Me3 → Hf(MeCp)Me2 + Me", "what": "Loss of Me from trimethyl(methylcyclopentadienyl)hafnium as a radical, in the gas", "ligands": {"MeCp": "methylcyclopentadienyl", "Me": "methyl"}, "about": "Each species is calculated as one uncharged molecule in vacuum, in its lowest form found, whatever its form in a real solid, liquid or vapour. Molecules are chosen to fill series, and some have never been made.", "series": ["Loss of Me from M(MeCp)Me3 as a radical, in the gas", "Loss of X from Hf(MeCp)X3 as a radical, in the gas", "Loss of Me from HfMe3Z as a radical, in the gas"], "method": {"program": "The DFT code, in Gaussian basis sets, with all electrons and scalar relativity (X2C).", "structures": "Shapes, conformers and spins were searched with the learned potential OrbMol-v2. The lowest few of each spin were then relaxed in PBE0-D3(BJ), which also gave the harmonic vibrations. That used x2c-TZVPPall on C and H, and the energies' basis on other atoms.", "energies": "Single points on those structures, each with a search for lower electronic states, in x2c-TZVPPall (quadruple zeta from K on) with added diffuse functions, and with no counterpoise correction. Open shells are unrestricted, and so is a singlet where that lowers it. Each species has the spin that is lowest in ωB97M-V, which is the main method. ωB97M(2) is a double hybrid. Its second-order term can fail badly for a partly filled d shell, above all in the first row.", "CCSD(T)": "On restricted Hartree–Fock orbitals, in x2c-TZVPPall, plus MP2's change on going to x2c-QZVPPall with added diffuse functions. Hf to Hg instead have cc-pwCVTZ-PP and cc-pwCVQZ-PP, with core potentials. The valence is correlated, with any shells just under it, and the rest is frozen. It isn't extrapolated to a complete basis.", "thermal_terms": "An ideal gas at 1 bar, of rigid rotors with PBE0-D3(BJ)'s unscaled harmonic vibrations. The entropy of modes under about 100 cm⁻¹ is damped by Grimme's formula. Only one conformer counts, so entropies and free energies of floppy molecules are rough. All the methods share these terms, and the spin–orbit shift.", "charges_and_bond_orders": "Intrinsic charges and spin populations come from the DFT code's own form of intrinsic atomic orbitals, and bond orders are Wiberg–Mayer indices in similar orbitals.", "spin_orbit_coupling": "Its shift is that of self-consistent two-component PBE0, in a triple-zeta basis with spin–orbit core potentials on heavy atoms. A light degenerate radical has its first-order lowering instead, and a free F, Cl or Br atom has its hydride's shift plus that lowering (an atom's from the DFT code's built-in PBE atom)."}, "check_against_measurements": "This reaction counts as unchecked, as the check had too few cases like it. On 30 measured transition metals' bond enthalpies (nearly all to F, Cl or methyl, and none of them to Zr or Hf), ωB97M-V is off by a mean of 18 kJ/mol (4.8%), and passes the marks that were set beforehand.", "check_of_the_search": "Of 139 random reactions that were searched again, with 2.5 times the effort and other random starts, 0 of 263 species and 2 of 32 saddles came out over 4 kJ/mol lower. The largest fall in a barrier was 41 kJ/mol (13%). The reaction enthalpies moved by a mean of 0.1 kJ/mol (0.04%). That leaves out 1 whose repeat hadn't ended.", "products_less_reactants": {"enthalpy_at_298_K_kJ_per_mol": {"ωB97M-V": 332.5, "PBE0-D3(BJ)": 318.5, "r²SCAN-D4": 307.1, "ωB97M(2)": 332.8, "CCSD(T)": 326.1}, "agreement": "The 5 values agree on its sign. They span 26 kJ/mol, or 8% of ωB97M-V's.", "its_parts_kJ_per_mol": {"ωB97M-V electronic energy": 344.2, "spin–orbit shift": -0.2, "PBE0-D3(BJ) zero-point energy": -15.9, "heating to 298 K": 4.5}, "PBE0-D3(BJ)_entropy_at_298_K_J_per_mol_K": 166, "ωB97M-V_Gibbs_energy_at_1_bar_kJ_per_mol": {"298 K": 283, "500 K": 250, "700 K": 218}, "D3(BJ)_dispersion's_part_of_PBE0's_value_kJ_per_mol": 12.5}, "the_broken_bond_in_PBE0-D3(BJ)": {"ligand": "Me", "distances_Å": {"Hf–C": 2.216}, "bond_order": 0.84, "relaxed_force_constant_N_per_m": 186, "ligand's_intrinsic_charge_e": -0.4, "ligand's_Bader_charge_e": -0.58, "electronic_energy_to_part_the_unrelaxed_fragments_kJ_per_mol": 383, "their_relaxation_afterwards_kJ_per_mol": {"the rest": -12, "the ligand": -41}}, "ceilings_on_the_rate": {"method": "A rough ceiling, as no path was searched: the equilibrium constant, times the rate at which the two products would rejoin if every collision of hard spheres 5 Å across did so, and at most kT/h. A barrier to rejoining, a change of spin or the need to line up makes the real rate lower, perhaps by powers of ten. It's the forward rate alone, in the high-pressure limit, so a small molecule at a reactor's pressure can be far slower, and a surface far faster. The rates aren't checked against measurements, and an error of 10 kJ/mol changes one 8-fold at 300 °C. The methods share their entropies, whose error can be tenfold too, and isn't in the spread.", "200 °C": {"log10_of_the_rate_per_s": {"ωB97M-V": -18.1, "PBE0-D3(BJ)": -16.5, "r²SCAN-D4": -15.3, "ωB97M(2)": -18.1, "CCSD(T)": -17.4}, "spread_across_methods_in_powers_of_ten": 2.8, "in_ωB97M-V": {"set_by": "the products' parting", "ΔH_kJ_per_mol": 332, "log10_of_the_prefactor_of_exp(−ΔH/RT)_per_s": 18.6}}, "300 °C": {"log10_of_the_rate_per_s": {"ωB97M-V": -11.7, "PBE0-D3(BJ)": -10.5, "r²SCAN-D4": -9.4, "ωB97M(2)": -11.8, "CCSD(T)": -11.1}, "spread_across_methods_in_powers_of_ten": 2.3, "in_ωB97M-V": {"set_by": "the products' parting", "ΔH_kJ_per_mol": 331, "log10_of_the_prefactor_of_exp(−ΔH/RT)_per_s": 18.5}}, "400 °C": {"log10_of_the_rate_per_s": {"ωB97M-V": -7.3, "PBE0-D3(BJ)": -6.2, "r²SCAN-D4": -5.3, "ωB97M(2)": -7.3, "CCSD(T)": -6.8}, "spread_across_methods_in_powers_of_ten": 2.0, "in_ωB97M-V": {"set_by": "the products' parting", "ΔH_kJ_per_mol": 330, "log10_of_the_prefactor_of_exp(−ΔH/RT)_per_s": 18.3}}}, "species": [{"species": "Hf(MeCp)Me3", "name": "trimethyl(methylcyclopentadienyl)hafnium", "formula": "C9H16Hf", "spin": "singlet", "starts_relaxed": {"by the learned potential": 24, "by DFT, until clearly higher": 2}, "in_PBE0-D3(BJ)": {"bonds_to_the_centre": [{"ligand": "MeCp", "count": 1, "binds": "by 5 of its 5 possible donor atoms", "distances_Å": {"Hf–C": [2.495, 2.495, 2.502, 2.502, 2.519]}, "sum_of_those_bonds'_orders": 1.19, "ligand's_intrinsic_charge_e": -0.28}, {"ligand": "Me", "count": 3, "distances_Å": {"Hf–C": 2.216}, "bond_order": 0.84, "relaxed_force_constant_N_per_m": 186, "ligand's_intrinsic_charge_e": -0.4}], "angles_degrees": {"C–Hf–C": [105], "C–Hf–MeCp": [113, 115]}, "centre's_charge_e": {"intrinsic": 1.47, "Bader": 2.27}, "dipole_moment_D": 1.63, "highest_filled_level_eV": -6.93, "orbital_gap_eV": 6.39, "zero_point_energy_kJ_per_mol": 561.5, "entropy_at_298_K_J_per_mol_K": 512, "strongest_harmonic_infrared_bands_[cm⁻¹,km/mol]": [[498, 119], [522, 43], [822, 102], [1172, 101], [3077, 45]], "atoms_Å": "Hf 0.000 0.000 0.000; C 0.283 -0.320 -2.465; C -0.935 -0.954 -2.135; C -2.296 -0.550 -2.595; C -0.626 -2.047 -1.295; C 0.775 -2.092 -1.116; C 1.337 -1.024 -1.841; H 0.384 0.559 -3.083; H -3.061 -0.835 -1.872; H -2.540 -1.036 -3.543; H -2.360 0.527 -2.753; H -1.345 -2.724 -0.859; H 1.318 -2.802 -0.510; H 2.386 -0.773 -1.886; C -0.261 2.141 -0.505; H 0.619 2.584 -0.986; H -0.415 2.683 0.439; H -1.122 2.363 -1.144; C -1.735 -0.504 1.281; H -1.779 0.244 2.086; H -2.704 -0.481 0.772; H -1.646 -1.485 1.762; C 1.743 -0.061 1.362; H 2.679 0.267 0.897; H 1.540 0.627 2.195; H 1.932 -1.047 1.801"}}, {"species": "Hf(MeCp)Me2", "name": "dimethyl(methylcyclopentadienyl)hafnium", "formula": "C8H13Hf", "spin": "doublet", "⟨S²⟩_in_ωB97M-V": 0.752, "starts_relaxed": {"by the learned potential": 24, "by DFT, until clearly higher": 2}, "in_PBE0-D3(BJ)": {"bonds_to_the_centre": [{"ligand": "MeCp", "count": 1, "binds": "by 5 of its 5 possible donor atoms", "distances_Å": {"Hf–C": [2.424, 2.447, 2.455, 2.542, 2.564]}, "sum_of_those_bonds'_orders": 1.31, "ligand's_intrinsic_charge_e": -0.34}, {"ligand": "Me", "count": 2, "distances_Å": {"Hf–C": 2.221}, "bond_order": 0.8, "relaxed_force_constant_N_per_m": 183, "ligand's_intrinsic_charge_e": -0.44}], "angles_degrees": {"C–Hf–C": [115], "C–Hf–MeCp": [114, 131]}, "centre's_charge_e": {"intrinsic": 1.2, "Bader": 1.86}, "centre's_intrinsic_spin_population": 0.95, "dipole_moment_D": 1.49, "highest_filled_level_eV": -4.46, "orbital_gap_eV": 3.14, "zero_point_energy_kJ_per_mol": 467.4, "entropy_at_298_K_J_per_mol_K": 484, "strongest_harmonic_infrared_bands_[cm⁻¹,km/mol]": [[471, 36], [487, 47], [526, 36], [794, 50], [1159, 95]], "atoms_Å": "Hf 0.000 0.000 0.000; C -2.439 -0.699 -0.159; C -2.363 0.520 -0.849; C -3.080 1.780 -0.504; C -1.470 0.338 -1.937; C -1.043 -1.016 -1.937; C -1.614 -1.651 -0.809; H -3.005 -0.869 0.746; H -2.465 2.658 -0.708; H -3.361 1.801 0.549; H -3.995 1.876 -1.095; H -1.229 1.083 -2.680; H -0.368 -1.469 -2.648; H -1.497 -2.687 -0.530; C 2.139 -0.483 -0.358; H 2.779 -0.119 0.456; H 2.509 -0.021 -1.283; H 2.323 -1.561 -0.448; C -0.407 1.022 1.925; H -1.079 0.476 2.595; H -0.849 2.015 1.770; H 0.538 1.174 2.465"}}, {"species": "Me", "name": "methyl radical", "formula": "CH3", "smiles": "[CH3]", "spin": "doublet", "⟨S²⟩_in_ωB97M-V": 0.753}], "run_times": ["search over shapes, conformers and spins, with the learned potential OrbMol-v2, 3 runs (4 to 26 atoms): 14 to 166 s each on 4 vCPUs (AMD EPYC).", "PBE0-D3(BJ) relaxations and vibrations, in the DFT code (26 atoms): 394 s on 16 vCPUs (AMD EPYC).", "single points in four functionals, with PBE0's charges and bond orders, in the DFT code (26 atoms): 167 s on 16 vCPUs (AMD EPYC).", "PBE0-D3(BJ) relaxations and vibrations, in the DFT code (22 atoms): 1,537 s on 8 vCPUs (AMD EPYC).", "single points in four functionals, with PBE0's charges and bond orders, in the DFT code (22 atoms): 330 s on 8 vCPUs (AMD EPYC).", "PBE0-D3(BJ) relaxations and vibrations, in the DFT code (4 atoms): 14 s on 4 vCPUs (Intel Xeon).", "single points in four functionals, with PBE0's charges and bond orders, in the DFT code (4 atoms): 15 s on 4 vCPUs (AMD EPYC).", "PBE0 single points without and with spin–orbit coupling, in the DFT code, 2 runs (22 to 26 atoms): 30 to 155 s each on 8 vCPUs (AMD EPYC).", "CCSD(T) in a triple-zeta basis, and MP2 in a quadruple-zeta one, in the DFT code, 2 runs (22 to 26 atoms): 32 to 91 s each on one H200.", "PBE0 single points without and with spin–orbit coupling, in the DFT code (4 atoms): 3 s on 4 vCPUs (AMD EPYC).", "CCSD(T) in a triple-zeta basis, and MP2 in a quadruple-zeta one, in the DFT code (4 atoms): 4 s on 4 vCPUs (AMD EPYC).", "PBE0-D3(BJ) single points of the two unrelaxed fragments, in the DFT code (22 atoms): 38 s on 8 vCPUs (AMD EPYC)."]}